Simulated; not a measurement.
{"formula": "Ca4GeN4", "space_group": "P-1", "property": "refractive index and optical absorption", "method": {"name": "r²SCAN by independent particles, moved to HSE06's gap, without excitons, local fields, phonons or spin–orbit coupling", "program": "dft", "known_error": "In our tests on 54 crystals with direct gaps over 1.2 eV, it missed the refractive index measured below the gap by 3% on average, while Abbe numbers were about a quarter too high, and absorption near the edge was often only half the measured."}, "notes": ["The onsets share the error of HSE06's gap. In our tests on 150 semiconductors to which it gave 1 to 4 eV, HSE06 missed the measured gap by 0.3 eV on average, and was up to about 1 eV too narrow in ionic ones.", "The remaining notes are on the crystal's structure and ground state.", "The gap in r²SCAN is typically 20 to 30% too narrow, by our tests."], "caution": "The crystal's structure or ground state is in some doubt; see the notes after the results.", "values": {"refractive_index_at_long_wavelengths": 2.29, "electronic_permittivity": 5.26, "refractive_index_at_589_nm": 2.43, "refractive_index_at_589_nm_by_polarisation": {"at 12° from b": 2.39, "at 28° from c": 2.44, "nearly perpendicular to the bc plane": 2.47}, "birefringence_at_long_wavelengths": 0.06, "birefringence_at_589_nm": 0.075, "abbe_number": null, "onset_of_direct_absorption_at_1_per_μm_eV": 2.79, "onset_above_band_gap_eV": 0.21, "onset_of_direct_absorption_at_10_per_μm_eV": 3.32, "direct_absorption_at_589_nm_per_μm": 0, "efficiency_of_an_ideal_solar_cell_0.5_μm_thick_by_direct_absorption_percent": 7.8}, "structure": {"cell": {"a": 5.884, "b": 6.026, "c": 8.759, "alpha": 71.83, "beta": 80.01, "gamma": 68.28}, "sites": [["Ca", "2i", 0.2183, 0.4362, 0.3299], ["Ca", "2i", 0.2328, 0.9558, 0.1095], ["Ca", "2i", 0.2676, 0.7813, 0.5197], ["Ca", "2i", 0.2719, 0.5088, 0.9317], ["Ge", "2i", 0.279, 0.1535, 0.7478], ["N", "2i", 0.0233, 0.2923, 0.8944], ["N", "2i", 0.1008, 0.1718, 0.5815], ["N", "2i", 0.4721, 0.3666, 0.6937], ["N", "2i", 0.4867, 0.8296, 0.855]], "relaxed_in": "r²SCAN", "starting_structure": "a calculated one from the Open Quantum Materials Database"}, "ground_state": {"method": "r²SCAN", "program": "dft", "energy_above_hull_meV_per_atom": 16, "magnetic_order": "none"}, "notes_on_the_results": {"notes": ["Every transition is moved up by 0.61 eV, which makes the least direct gap 2.59 eV, as in HSE06. That is also its band gap, to within 0.02 eV.", "The transition across r²SCAN's least direct gap, at Γ, is weak: its Kane energy 2|p|²/m is 0.77 eV, as a mean over polarisations. The first transition at that point whose mean Kane energy is 1 eV or more lies 0.44 eV higher.", "Some polarisation reaches 1 per μm at 2.62 eV, and at 3.14 eV all of them do, a spread of 0.52 eV. The first polarisation lies at 49° from c and the last at 46° from b, 84° apart.", "Up to 10 eV, the mean ε₂, smoothed by 0.1 eV, has peaks of 5.7 at 5.3 eV and 5.7 at 8.6 eV.", "The mean index rises by 0.1446 from 656 to 486 nm, for an Abbe number of 9.9, which doesn't count, since the crystal absorbs at or near those wavelengths.", "Sunlight (AM1.5G) offers 5.3 mA/cm² above the band gap of 2.58 eV, of which a film 500 nm thick on a mirror, with no reflection at its front, absorbs 3.7. With only the radiative loss of a perfect absorber with that gap, a film's efficiency would be 7.8%.", "The remaining notes are on the crystal's structure and ground state.", "The crystal lies 16 meV per atom above another structure of this formula, one from the Materials Project in space group P2_1/c."]}, "run_times": {"this_property": ["HSE06 single point (18 atoms, 32 k-points): 21 s on 16 vCPUs (AMD EPYC).", "r²SCAN single point with independent-particle optics (18 atoms, 75 k-points, 172 bands, k·p interpolation between the k-points): 44 s on 16 vCPUs (AMD EPYC).", "r²SCAN single point with independent-particle optics (18 atoms, 75 k-points, 1 k-point for the optics, 67 empty bands): 13 s on 16 vCPUs (AMD EPYC).", "Together these used 21 vCPU-minutes."]}}